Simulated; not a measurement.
{"formula": "Cs3TlSe3", "space_group": "C2/m", "property": "band gap", "method": {"name": "HSE06, without phonons or spin–orbit coupling, but for the values that name the coupling", "program": "dft", "known_error": "In our tests on 150 semiconductors to which it gave 1 to 4 eV, HSE06 missed the measured gap by 0.3 eV on average, and was up to about 1 eV too narrow in ionic ones."}, "notes": ["The change that spin–orbit coupling makes to the gap is from HSE06 made self-consistent with it.", "In our tests on 16 gaps under 4 eV, HSE06 with the coupling was 0.2 eV narrower than measured on average, and it can be 1 eV narrower in an ionic crystal.", "Coordinates of k are in the reciprocal axes of the conventional cell."], "values": {"band_gap_eV": 2.42, "gap_type": "indirect", "valence_top_at": "zone-boundary point k = (0.5, 0.5, −0.5)", "conduction_bottom_at": "Γ", "least_direct_gap_eV": 2.48, "least_direct_gap_at": "Γ", "band_gap_with_spin_orbit_eV": 2.36, "gap_type_with_spin_orbit": "direct, or nearly so", "least_direct_gap_with_spin_orbit_eV": 2.36}, "structure": {"cell": {"a": 9.723, "b": 14.216, "c": 8.593, "beta": 102.34}, "sites": [["Cs", "4g", 0, 0.1699, 0], ["Cs", "4h", 0, 0.2453, 0.5], ["Cs", "4i", 0.3903, 0, 0.1509], ["Tl", "4i", 0.1757, 0, 0.6564], ["Se", "4i", 0.1052, 0, 0.3315], ["Se", "8j", 0.2009, 0.3476, 0.2142]], "relaxed_in": "r²SCAN+rVV10", "starting_structure": "a calculated one from the Open Quantum Materials Database"}, "ground_state": {"method": "r²SCAN+rVV10", "program": "dft", "energy_above_hull_meV_per_atom": 6, "band_gap_eV": 1.89, "band_gap_with_spin_orbit_eV": 1.85, "magnetic_order": "none"}, "notes_on_the_results": {"notes": ["The remaining notes are on the crystal's structure and ground state.", "The crystal lies 6 meV per atom above another structure of this formula, one built by analogy with a form of Cs₃GaSe₃, in space group P2_1/c."]}, "run_times": {"this_property": ["HSE06 single point with band energies (14 atoms, 3×3×3 k-mesh, bands at 6 k-points): 32 s on 32 vCPUs (Intel Xeon).", "HSE06 single point (14 atoms, 8 k-points): 24 s on 16 vCPUs (Intel Xeon).", "HSE06+SOC single point (14 atoms, 8 k-points): 2.8 min on 16 vCPUs (Intel Xeon).", "Together these used 67 vCPU-minutes."]}}